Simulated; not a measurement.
{"formula": "RbLaTiO4", "space_group": "P4/nmm", "property": "elastic stiffness", "method": {"name": "r²SCAN, from the stresses under strains of about 1% with the atoms relaxed, at 0 K", "program": "dft", "known_error": "In our tests of r²SCAN on semiconductors and insulators without moments, the bulk modulus was typically 6% from the measured one (167 crystals), and the shear modulus 4%, mostly too high (57)."}, "notes": ["The constants are the independent ones, in Voigt's notation, with x along a and y in the plane of a and b.", "The first three moduli are a polycrystal's, as Hill's means of Reuss's and Voigt's bounds, and they give the sound speeds and the Debye temperature. The hydrostatic bulk modulus is a single crystal's, in the limit of zero pressure. The minimum conductivity is Cahill's estimate of what vibrations alone would carry in the same solid fully disordered, at high temperature, and isn't the crystal's.", "An elastically stable crystal can still have unstable vibrations.", "The remaining notes are on the crystal's structure and ground state.", "The gap in r²SCAN is typically 20 to 30% too narrow, by our tests."], "values": {"bulk_modulus_GPa": 88.0, "shear_modulus_GPa": 43.4, "young_modulus_GPa": 112, "poisson_ratio": 0.29, "elastically_stable": true, "elastic_constants_GPa": {"C11": 186, "C12": 50.8, "C13": 61.3, "C33": 101, "C44": 29.2, "C66": 81.5}, "density_g_per_cm3": 5.38, "hydrostatic_bulk_modulus_GPa": 84.8, "bulk_modulus_bounds_GPa": [84.8, 91.2], "shear_modulus_bounds_GPa": [38.8, 48.0], "universal_anisotropy_index": 1.3, "bulk_over_shear_modulus": 2.03, "young_moduli_along_x_y_z_GPa": [148, 148, 69.4], "linear_compressibilities_along_x_y_z_per_TPa": [2.42, 2.42, 6.96], "longitudinal_sound_speed_km_per_s": 5.21, "transverse_sound_speed_km_per_s": 2.84, "mean_sound_speed_km_per_s": 3.17, "debye_temperature_K": 384, "minimum_lattice_thermal_conductivity_W_per_m_K": 1.0}, "structure": {"origin_choice": 2, "cell": {"a": 3.877, "c": 13.817}, "sites": [["Rb", "2c", 0.25, 0.25, 0.0942], ["La", "2c", 0.25, 0.25, 0.3978], ["Ti", "2c", 0.25, 0.25, 0.748], ["O", "2c", 0.25, 0.25, 0.5673], ["O", "2c", 0.25, 0.25, 0.8739], ["O", "4f", 0.75, 0.25, 0.2801]], "relaxed_in": "r²SCAN", "starting_structure": "a calculated one, made by putting other elements into a structure from the Materials Project or the Crystallography Open Database and relaxing it with the learned potential PET-OMat"}, "ground_state": {"method": "r²SCAN", "program": "dft", "energy_above_hull_meV_per_atom": 0, "magnetic_order": "none"}, "run_times": {"this_property": ["r²SCAN relaxation in a fixed cell for the elastic constants, 5 runs (14 atoms, 128 k-points): from 7 s (2 steps) to 24 s (6 steps) on 16 vCPUs, summing to 85 s."]}}